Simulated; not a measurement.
{"formula": "ZrMnCoSi2", "space_group": "I-4m2", "property": "electric field gradients and quadrupole couplings", "method": {"name": "r²SCAN", "program": "dft", "known_error": "In our tests on 74 crystals, none a known magnet or with a U, 83 quadrupole couplings lay typically 10% from the measured ones, but small ones can be far off, and in four salts with nearly degenerate d orbitals Fe's Mössbauer splittings were mostly 1.6 to 3 times too large."}, "notes": ["The gradients are for atoms at rest. Vzz is the tensor's principal value of largest size. A coupling is the size of eQVzz/h, for the isotope's tabulated quadrupole moment Q (Stone, IAEA, INDC(NDS)-0833, 2021).", "The gradients are those of the magnetic state, whose order, uneven filling of the orbitals or slight distortion can give a site a gradient or an asymmetry that the structure's symmetry forbids. Where it makes a site's atoms differ, the largest is given. An NQR line leaves out the hyperfine field of that order, which would split it.", "The remaining notes are on the crystal's structure and ground state.", "r²SCAN puts the magnetic metals Cr, Fe and Co too low in energy beside many of their compounds, so one that has been made can seem unstable, most of all where that element is among its competing phases.", "r²SCAN can give a metal moments that are too large, or that the real one lacks, and can choose the wrong order."], "caution": "Some of these results are doubtful; see the notes after them.", "values": {"sites": {"Zr": {"Vzz_1e21_V_per_m2": -1.28, "asymmetry": 0.0, "isotope": "91Zr", "quadrupole_coupling_size_MHz": 5.44, "highest_NQR_line_MHz": 1.63}, "Mn": {"Vzz_1e21_V_per_m2": 2.26, "asymmetry": 0.0, "isotope": "55Mn", "quadrupole_coupling_size_MHz": 18.0, "highest_NQR_line_MHz": 5.41}, "Co": {"Vzz_1e21_V_per_m2": 6.29, "asymmetry": 0.0, "Vzz_axis": "along c", "isotope": "59Co", "quadrupole_coupling_size_MHz": 63.9, "highest_NQR_line_MHz": 13.7}, "Si": {"Vzz_1e21_V_per_m2": 1.0, "asymmetry": 0.86}}}, "structure": {"cell": {"a": 3.74, "c": 10.275}, "sites": [["Zr", "2a", 0, 0, 0], ["Mn", "2c", 0, 0.5, 0.25], ["Co", "2d", 0, 0.5, 0.75], ["Si", "4e", 0, 0, 0.3871]], "relaxed_in": "r²SCAN", "starting_structure": "a calculated one from the Open Quantum Materials Database"}, "ground_state": {"method": "r²SCAN", "program": "dft", "energy_above_hull_meV_per_atom": 41, "magnetic_order": "ferromagnetic"}, "notes_on_the_results": {"notes": ["By Löwdin's projections, Co's d orbitals hold 7.92 electrons, and dxy + dx²−y² − (dxz + dyz)/2 − dz² is +0.16, with z along the axis of Vzz. These counts move charge from anions to cations, so they compare only between sites with like neighbours, and to about 0.03 electron. A positive imbalance makes Vzz more positive, but uneven p orbitals, which aren't counted, often outweigh it.", "At Zr, Mn and Si, a coarser mesh of k-points may change the gradient by up to a quarter, or by 0.04 × 10²¹ V/m² where it is small.", "Where the asymmetry is near 1, Vzz's sign and axis say little."]}, "run_times": {"this_property": ["r²SCAN single point with electric field gradients, 2 runs (5 atoms, spin-polarised): 30 s (3,087 k-points) and 42 s (6,561 k-points) on 16 vCPUs (AMD EPYC).", "r²SCAN single point (5 atoms, 1,200 k-points, spin-polarised): 43 s on 4 vCPUs (AMD EPYC).", "Together these used 22 vCPU-minutes."]}}